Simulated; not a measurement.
{"formula": "Y", "space_group": "Fm-3m", "property": "orbital make-up of the electronic states", "method": {"name": "r²SCAN, with Löwdin's projections of the states", "program": "our DFT code", "known_error": "In our tests on 61 crystals, our DFT code and VASP agreed within 0.05 eV on a centre and 1 point on a share nine times in ten, but another choice of orbitals often changes a share by 10 to 60% of itself, and typically moves a centre by 0.1 eV, or by 0.3 for an early metal's d and 0.7 for a metal's p."}, "notes": ["Our DFT code projects the states on free atoms' orbitals, made orthogonal by Löwdin's method, and our own script averages over energy, so counts and shares are approximate.", "A shell's centre is the mean energy of the middle 80% of its filled states, over all its element's atoms, and its marks are the means around their 10% and 90% points. Its count includes its share of the bonds, so a formally empty shell has one too.", "Energies are from the Fermi level, and states are counted down to −17 eV. A shell may have gaps between its marks, so its centre is a mean and needn't be a level. Weight in a distant band can pull a mark far out, and the centre too.", "Densities of states are of both spins, and are converged to about 5%, except beside narrow peaks and in dips. Those at the Fermi level are averaged over about 0.1 eV, so beside a steep edge they take in its tail.", "The rest of the states lies in shells that aren't named, such as most elements' outer s, or in no orbital, as between the atoms. Most metals' empty p shells aren't projected on, so their neighbours' counts and shares take in part of that weight.", "The d shell of Y is wide enough to take in part of the neighbours' states, so its weight in the filled states and at the Fermi level can be too high.", "The remaining notes are on the crystal's structure and ground state.", "A real form can lie above another if it is made at high pressure or temperature. DFT can also misrank two forms, as r²SCAN puts rutile above anatase, and hcp Co above bcc."], "structure": {"cell": {"a": 5.1}, "sites": [["Y", "4a", 0, 0, 0]], "relaxed_in": "r²SCAN", "starting_structure": "a calculated one from the Open Quantum Materials Database"}, "values": {"filled_shells": {"Y 4d": {"electrons_per_atom": 2.1, "centre_eV": -0.84, "lower_mark_eV": -1.9, "upper_mark_eV": -0.1}}, "states_at_the_fermi_level_per_eV_per_atom": 1.64, "mean_states_per_eV_per_atom_in_ranges_from_the_fermi_level": {"−1.5 to 0 eV": 1.22, "−0.3 to 0 eV": 1.75, "0 to 0.3 eV": 1.64, "0 to 1.5 eV": 1.57}, "shares_at_the_fermi_level_percent": {"Y 4d": 88, "the rest": 12}, "states_at_the_fermi_level_per_eV_per_atom_of_its_element": {"Y 4d": 1.45}}, "ground_state": {"method": "r²SCAN", "program": "our DFT code", "energy_above_hull_meV_per_atom": 87, "magnetic_order": "none"}, "notes_on_the_results": {"notes": ["Within 1.5 eV of the Fermi level the density of states, per eV and atom and averaged over about 0.1 eV, is highest (1.78) at −0.25 eV. Within 1.5 eV of the Fermi level it is lowest (0.89) at −1.00 eV.", "The remaining notes are on the crystal's structure and ground state.", "Another structure of this formula, a measured one (COD 9010984) in space group P6_3/mmc, lies 87 meV per atom below the crystal."]}, "run_times": {"this_property": ["Our DFT code, r²SCAN single point with density of states (1 atom, 12×12×12 k-mesh, 22×22×22 k-mesh for the density of states): 4 s on 4 vCPUs (Intel Xeon)."]}}